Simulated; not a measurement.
{"formula": "CeNiAsO", "space_group": "P4/nmm", "property": "relaxed structure and formation energy", "method": {"name": "r²SCAN", "program": "dft", "known_error": "On compounds other than oxides and halides in our tests, it missed measured formation enthalpies by 0.06 eV per atom and volumes by 1.6% on average."}, "notes": ["A learned potential took the relaxation's first steps, and DFT finished it. No distortion of lower symmetry was looked for, except any that an order of spins or orbitals brings, so the crystal may be unstable against one.", "The hull is built from a list of measured and predicted phases of these elements, in the same method. Most of those were relaxed by a learned potential and then loosely by DFT, which in a few left the potential's cell as it was.", "In our tests the cohesive energies of 22 transition metals missed by 0.4 eV per atom on average, and a compound carries its elements' errors in proportion.", "The states at the Fermi level are averaged over about 0.1 eV.", "Our list of phases has no other structure of this formula, so none was compared.", "r²SCAN leaves the 4f electron of trivalent Ce at the Fermi level, which can make an insulator a metal. A partly filled 4f shell has several states in r²SCAN, and a calculation can end in one that is up to 0.1 eV per atom above the lowest.", "r²SCAN can give a metal moments that are too large, or that the real one lacks, and can choose the wrong order.", "The moment on Ce is the spin alone, without the orbital moment, which opposes the spin and is usually larger."], "caution": "Some of these results are doubtful; see the notes after them.", "values": {"formation_energy_eV_per_atom": -2.035, "energy_above_hull_meV_per_atom": 0, "cohesive_energy_eV_per_atom": 5.62, "band_gap_eV": 0.0, "states_at_fermi_level_per_eV_per_atom": 0.9, "unenhanced_sommerfeld_coefficient_mJ_per_K2_per_mol_of_atoms": 2.13, "density_g_per_cm3": 7.38, "volume_Å3_per_atom": 16.29, "magnetic_order": "antiferromagnetic", "kind_of_order_is_decided_in_this_method": true, "net_moment_μB_per_formula_unit": 0.0, "dimensions_of_bonding": 3, "is_polar": false, "nearest_neighbours_Å": {"Ni–As": 2.33, "Ce–O": 2.34}, "neighbours": {"Ce": "4 O at 2.34 Å and 4 As at 3.28 Å [2 more As at 4.04 to 4.09 Å]", "Ni": "4 As at 2.33 Å and 4 Ni at 2.83 Å [NiAs₄ tetrahedron, angles 105 to 118°]", "As": "4 Ni at 2.33 Å and 4 Ce at 3.28 Å", "O": "4 Ce at 2.34 Å"}, "shortest_distances_of_other_pairs_Å": {"Ce–Ni": 3.48, "Ce–Ce": 3.73}, "lowest_mixture_of_other_formulas": [{"formula": "CeNi2As2", "space_group": "P4/nmm", "share_of_atoms": 0.521, "formation_energy_eV_per_atom": -0.903, "structure_is_from": "the Materials Project"}, {"formula": "Ce7O12", "space_group": "R-3", "share_of_atoms": 0.396, "formation_energy_eV_per_atom": -3.749, "structure_is_from": "the Materials Project"}, {"formula": "Ni11As8", "space_group": "P4_12_12", "share_of_atoms": 0.057, "formation_energy_eV_per_atom": -0.309, "structure_is_from": "the Materials Project"}, {"formula": "NiAs2", "space_group": "Pnnm", "share_of_atoms": 0.027, "formation_energy_eV_per_atom": -0.28, "structure_is_from": "the Materials Project"}], "energy_above_that_mixture_meV_per_atom": -56}, "measured": ["The measured magnetic order of its Ce atoms is antiferromagnetic, with k = (1/2, 0, 0), at 2 K, by neutron diffraction, on a powder (Wu et al., arXiv:1707.09645, 2017).", "The measured ordered moment of its Ce atoms is 0.37 μB, at 2 K, by neutron diffraction, on a powder (Wu et al., arXiv:1707.09645, 2017). In Ce the orbital moment opposes the spin and is often the larger, so the measured moment can't be compared with a calculated spin, and any nearness of the two is chance.", "The measured Néel temperature of its Ce atoms is about 9.3 K, by heat capacity and magnetic susceptibility, on a polycrystal (Lu et al., arXiv:2209.07017, 2022).", "The measured Sommerfeld coefficient is 203 mJ/K² per mole of formula units (quoted by Fang et al., arXiv:2403.02295, 2024).", "A real order can be non-collinear, or repeat over a longer distance than any of the few arrangements that are calculated.", "An ordered moment that is measured by neutrons includes the orbital part, and in an antiferromagnet is lowered by zero-point fluctuations of the spins, while a calculated one is the spin within a sphere.", "Measured: Sommerfeld coefficient 50.8 mJ/(K² mol of atoms).", "Measured: band gap 0 eV (metallic, no gap)."], "structure": {"origin_choice": 2, "cell": {"a": 4.005, "c": 8.124}, "sites": [["Ce", "2c", 0.25, 0.25, 0.3502], ["Ni", "2a", 0.75, 0.25, 0], ["As", "2c", 0.25, 0.25, 0.8533], ["O", "2b", 0.75, 0.25, 0.5]], "relaxed_in": "r²SCAN", "before_relaxation": {"source": "a calculated one from the Materials Project", "space_group": "P4/nmm", "origin_choice": 2, "cell": {"a": 4.015, "c": 7.907}, "sites": [["Ce", "2c", 0.25, 0.25, 0.3453], ["Ni", "2a", 0.75, 0.25, 0], ["As", "2c", 0.25, 0.25, 0.8514], ["O", "2b", 0.75, 0.25, 0.5]]}}, "notes_on_the_results": {"notes": ["Through its 4 As and 4 O, Ce shares faces with 4 Ce, edges with 4 Ce and 4 Ni, and corners with 4 Ce and 8 Ni. Through its 4 As, Ni shares edges with 4 Ce and 4 Ni, and corners with 8 Ce and 4 Ni (Ni–As–Ni 118°).", "The formation energy is relative to fcc Ce, ferromagnetic fcc Ni, black As (not its usual form) and O₂ molecules.", "The relaxed crystal is itself among the listed phases, one from the Materials Project, and the Materials Project or the COD lists a sample in its space group.", "In its magnetic order, a distortion strains the crystal by up to 0.3%, which is averaged out in the structure that is given."]}, "run_times": {"relaxation_and_ground_state": ["r²SCAN single point, 12 runs: from 21 s (8 atoms, 72 k-points, spin-polarised) to 19 min (16 atoms, 192 k-points, spin-polarised, light settings) on 4 vCPUs, summing to 42 min.", "r²SCAN single point, 3 runs (16 atoms, spin-polarised): from 27 s to 96 s (both of those: 192 k-points, light settings) on 16 vCPUs (AMD EPYC), summing to 3.4 min.", "r²SCAN relaxation, 2 runs (spin-polarised): 2.8 min (8 atoms, 294 k-points, 8 steps) and 12 min (16 atoms, 160 k-points, 9 steps) on 4 vCPUs (AMD EPYC).", "r²SCAN relaxation (16 atoms, 384 k-points, spin-polarised, 8 steps): 1.8 min on one H100 GPU.", "r²SCAN single point with band energies (16 atoms, 384 k-points, bands at 242 k-points, spin-polarised): 1.8 min on 16 vCPUs (AMD EPYC).", "Together these used 5.1 vCPU-hours and 1.8 min of an H100."]}}